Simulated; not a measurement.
{"formula": "MnP2O7", "space_group": "P-1", "property": "band gap", "method": {"name": "HSE06, without phonons or spin–orbit coupling", "program": "dft", "known_error": "In our tests on 44 magnetic insulators of 3d metals, HSE06 missed the measured gap, mostly an edge of absorption, by 0.7 eV on average, and was usually too wide."}, "notes": ["Whether the gap is direct is judged in the zone of the magnetic cell, which is twice as large as the crystal's primitive cell and folds its bands.", "Excitations within a partly filled d shell can absorb light far below this gap.", "The remaining notes are on the crystal's structure and ground state.", "r²SCAN+U can choose the wrong magnetic order, or give one to a crystal that really has none."], "structure": {"cell": {"a": 4.684, "b": 6.744, "c": 7.778, "alpha": 91.31, "beta": 92.82, "gamma": 105.45}, "sites": [["Mn", "1a", 0, 0, 0], ["Mn", "1h", 0.5, 0.5, 0.5], ["P", "2i", 0.0229, 0.6378, 0.2616], ["P", "2i", 0.3886, 0.7544, 0.8109], ["O", "2i", 0.1231, 0.8289, 0.1579], ["O", "2i", 0.1452, 0.3331, 0.5816], ["O", "2i", 0.1929, 0.534, 0.864], ["O", "2i", 0.2045, 0.9081, 0.8236], ["O", "2i", 0.2954, 0.5626, 0.3047], ["O", "2i", 0.3448, 0.2093, 0.0618], ["O", "2i", 0.4548, 0.7344, 0.622]], "relaxed_in": "r²SCAN+U (U = 1.7 eV on Mn)", "starting_structure": "a calculated one from the Materials Project"}, "values": {"band_gap_eV": 3.14, "gap_type": "indirect", "least_direct_gap_eV": 3.25, "sizes_of_the_largest_moments_within_atomic_spheres_μB": {"Mn": 2.59}}, "ground_state": {"method": "r²SCAN+U", "program": "dft", "energy_above_hull_meV_per_atom": 0, "band_gap_eV": 1.93, "magnetic_order": "antiferromagnetic"}, "run_times": {"this_property": ["HSE06 single point with band energies (40 atoms, 20 k-points, bands at 7 k-points, spin-polarised): 1.9 min on 16 vCPUs (AMD EPYC)."]}}